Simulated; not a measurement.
{"formula": "Mg4Au2Zn", "space_group": "R-3m", "property": "relaxed structure and formation energy", "method": {"name": "r²SCAN", "program": "our DFT code", "known_error": "On alloys and other crystals with few anions or none in our tests, it missed measured formation enthalpies by 0.05 eV per atom and volumes by 1.5% on average. Its competing phases and elements may have used any of our builds. Put on one zero, their energies agreed within 0.13 meV per atom in nine of ten, but about one magnetic run in fifty ended in another state."}, "notes": ["A learned potential took the relaxation's first steps, and DFT finished it. No distortion of lower symmetry was looked for, except any that an order of spins or orbitals brings, so the crystal may be unstable against one.", "The values with spin–orbit coupling rest on a further run, with no atom moved. All the others leave it out. In our tests on six compounds, our DFT code and VASP differed by 0.01 eV per atom on average in the coupling's effect on the formation energy.", "The hull is built from a list of measured and predicted phases of these elements, in the same method. Most of those were relaxed by a learned potential and then loosely by DFT, which in a few left the potential's cell as it was.", "In our tests the cohesive energies of 22 transition metals missed by 0.4 eV per atom on average, and a compound carries its elements' errors in proportion.", "The states at the Fermi level are averaged over about 0.1 eV.", "A label such as Mg1 counts that element's sites, in the structure's order.", "The formation energy is relative to hcp Mg, fcc Au and hcp Zn.", "Our list of phases has no other structure of this formula, so none was compared."], "values": {"formation_energy_eV_per_atom": -0.43, "energy_above_hull_meV_per_atom": 25, "cohesive_energy_eV_per_atom": 2.6, "band_gap_eV": 0.0, "states_at_fermi_level_per_eV_per_atom": 0.28, "unenhanced_sommerfeld_coefficient_mJ_per_K2_per_mol_of_atoms": 0.67, "density_g_per_cm3": 6.96, "volume_Å3_per_atom": 18.98, "magnetic_order": "none", "formation_energy_with_spin_orbit_eV_per_atom": -0.444, "band_gap_with_spin_orbit_eV": 0.0, "states_at_fermi_level_with_spin_orbit_per_eV_per_atom": 0.29, "dimensions_of_bonding": 3, "is_polar": false, "nearest_neighbours_Å": {"Mg–Au": 2.74, "Mg–Zn": 2.83}, "neighbours": {"Mg1": "4 Au (1 at 2.74 and 3 at 2.84 Å), 1 Zn at 2.83 Å and 6 Mg (3 at 3.13 and 3 at 3.19 Å)", "Mg2": "4 Au (3 at 2.74 and 1 at 2.81 Å), 3 Zn at 2.84 Å and 3 Mg at 3.19 Å", "Au": "8 Mg (4 at 2.74, 1 at 2.81 and 3 at 2.84 Å) and 3 Zn at 3.18 Å", "Zn": "8 Mg (2 at 2.83 and 6 at 2.84 Å) and 6 Au at 3.18 Å"}, "lowest_mixture_of_other_formulas": [{"formula": "Mg5Au3", "space_group": "I4/mcm", "share_of_atoms": 0.571, "formation_energy_eV_per_atom": -0.542, "structure_is_from": "Alexandria"}, {"formula": "MgZn2", "space_group": "P6_3/mmc", "share_of_atoms": 0.214, "formation_energy_eV_per_atom": -0.165, "structure_is_from": "the Materials Project"}, {"formula": "Mg2Au", "space_group": "Pnma", "share_of_atoms": 0.214, "formation_energy_eV_per_atom": -0.512}], "energy_above_that_mixture_meV_per_atom": 25}, "structure": {"cell": {"a": 4.569, "c": 22.049}, "sites": [["Mg", "6c", 0, 0, 0.1286], ["Mg", "6c", 0, 0, 0.3805], ["Au", "6c", 0, 0, 0.253], ["Zn", "3a", 0, 0, 0]], "relaxed_in": "r²SCAN", "before_relaxation": {"source": "a calculated one from the Alexandria database", "space_group": "R-3m", "cell": {"a": 4.599, "c": 22.414}, "sites": [["Mg", "6c", 0, 0, 0.1291], ["Mg", "6c", 0, 0, 0.3799], ["Au", "6c", 0, 0, 0.2524], ["Zn", "3a", 0, 0, 0]]}}, "notes_on_the_results": {"notes": ["The relaxed crystal is itself among the listed phases, one from Alexandria.", "No lower state came from starting with parallel spins."]}, "run_times": {"relaxation_and_ground_state": ["The learned potential PET-MAD, first guess at the structure, which DFT may not use (7 atoms): 11 s on 4 vCPUs (AMD EPYC).", "Our DFT code, r²SCAN single point, 5 runs (7 atoms): from 7 s (256 k-points, light settings) to 13 s (864 k-points) on 4 vCPUs (AMD EPYC), summing to 51 s.", "Our DFT code, r²SCAN relaxation (7 atoms, 256 k-points, 5 steps): 14 s on 4 vCPUs (AMD EPYC).", "Our DFT code, r²SCAN relaxation (7 atoms, 864 k-points, 4 steps): 9 s on 16 vCPUs (AMD EPYC).", "Our DFT code, r²SCAN single point with band energies (7 atoms, 392 k-points, bands at 180 k-points): 18 s on 4 vCPUs (AMD EPYC).", "Our DFT code, r²SCAN single point with density of states (7 atoms, 196 k-points, 1,568-point k-mesh for the density of states): 11 s on 4 vCPUs (AMD EPYC).", "Our DFT code, r²SCAN+SOC single point with density of states (7 atoms, 196 k-points, 1,568-point k-mesh for the density of states): 17 s on 16 vCPUs (AMD EPYC).", "Together these used 14 vCPU-minutes."]}}